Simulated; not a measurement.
{"formula": "ThScZn2Ga2", "space_group": "P-3m1", "property": "plasma frequency and Fermi velocity", "method": {"name": "r²SCAN", "program": "The DFT code and BoltzTraP2 26.3.1", "known_error": "In our tests on 28 metals, its plasma frequencies missed the measured ones by 13% in the median and were mostly too high, most of all in the magnets Fe and FeSn, at 1.7 and 2.6 times the measured."}, "notes": ["BoltzTraP2 interpolated the bands from 211 irreducible k-points. The sums over the Fermi surface are at 300 K, without spin–orbit coupling. The plasma frequency is Drude's, unscreened. All electrons are taken to have one mean free path λ, which isn't calculated. Correlations that make electrons heavier are left out."], "structure": {"cell": {"a": 4.331, "c": 7.172}, "sites": [["Th", "1a", 0, 0, 0], ["Sc", "1b", 0, 0, 0.5], ["Zn", "2d", "1/3", "2/3", 0.2968], ["Ga", "2d", "1/3", "2/3", 0.7203]], "relaxed_in": "r²SCAN", "starting_structure": "a calculated one from the Alexandria database"}, "values": {"plasma_frequency_eV": 3.55, "rms_fermi_velocity_1e5_m_per_s": 4.6, "resistivity_times_mean_free_path_1e-16_ohm_m2": 19.1, "lowest_plasma_frequency_eV": 2.98, "highest_plasma_frequency_eV": 3.8, "resistivity_times_mean_free_path_along_best_axis_1e-16_ohm_m2": 17.2, "resistivity_times_mean_free_path_along_worst_axis_1e-16_ohm_m2": 24.5}, "ground_state": {"method": "r²SCAN", "program": "dft", "energy_above_hull_meV_per_atom": 1, "magnetic_order": "none"}, "notes_on_the_results": {"notes": ["The plasma frequency is 3.80 eV in the ab plane and 2.98 along c, with a root mean square of 3.55. On their own k-mesh, these sums have 0.44 states per eV and atom at the Fermi level.", "The resistivity times λ is 17.2 × 10⁻¹⁶ Ω m² in the ab plane and 24.5 along c, with a harmonic mean of 19.1."]}, "run_times": {"this_property": ["r²SCAN single point with band energies, 2 runs (6 atoms, 450 k-points): 6 s (bands at 82 k-points) and 9 s (bands at 211 k-points) on 4 vCPUs (AMD EPYC).", "r²SCAN single point with band energies (6 atoms, 450 k-points, bands at 320 k-points): 5 s on 16 vCPUs (AMD EPYC).", "BoltzTraP2, band interpolation and Boltzmann transport, 2 runs (6 atoms): 5 s (5 bands, 82 irreducible k-points) and 6 s (6 bands, 211 irreducible k-points) on 4 vCPUs (AMD EPYC).", "Together these used 3.1 vCPU-minutes."]}}